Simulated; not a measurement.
{"formula": "MnGa2S4", "space_group": "Pm", "property": "effective masses", "method": {"name": "r²SCAN without spin–orbit coupling or phonons, as the bare bands' conductivity masses, averaged over each edge's carriers at 300 K", "program": "The DFT code and BoltzTraP2 26.3.1", "known_error": "We have no test on magnets, whose masses depend strongly on the functional."}, "notes": ["A carrier's mass is the harmonic mean over directions.", "The distance to the next band is the least at one k-point, among the states within 0.1 eV of the edge.", "The moments are held in their order, which a real crystal may have lost at 300 K. Another order, even of nearly the same energy, can halve or double a heavy mass.", "The remaining notes are on the crystal's structure and ground state.", "r²SCAN can choose the wrong magnetic order, or give one to a crystal that really has none."], "caution": "The crystal's structure or ground state is in some doubt; see the notes after the results.", "structure": {"cell": {"a": 6.178, "b": 3.668, "c": 6.749, "beta": 89.73}, "sites": [["Mn", "1a", 0, 0, 0], ["Ga", "1b", 0.0244, 0.5, 0.484], ["Ga", "1b", 0.4738, 0.5, 0.7949], ["S", "1a", 0.3898, 0, 0.9881], ["S", "1a", 0.8683, 0, 0.3342], ["S", "1b", 0.3813, 0.5, 0.4818], ["S", "1b", 0.8624, 0.5, 0.8045]], "relaxed_in": "r²SCAN", "starting_structure": "a calculated one from the Materials Project"}, "values": {"electron_mass_mₑ": 0.67, "electron_masses_by_direction_mₑ": {"along b": 0.48, "at 4° from c": 0.6, "at 4° from the normal to the bc plane": 1.4}, "electron_density_of_states_mass_mₑ": 0.78, "effective_density_of_conduction_states_at_300_K_per_cm3": 1.7e+19, "distance_to_the_next_conduction_band_of_its_spin_eV": 0.14, "hole_mass_mₑ": 1.1, "hole_masses_by_direction_mₑ": {"along b": 0.42, "at 2° from the normal to the bc plane": 5.3, "at 2° from c": 11}, "hole_density_of_states_mass_mₑ": 2.4, "effective_density_of_valence_states_at_300_K_per_cm3": 9.2e+19, "distance_to_the_next_valence_band_of_its_spin_eV": 0.76}, "ground_state": {"method": "r²SCAN", "program": "dft", "energy_above_hull_meV_per_atom": 50, "magnetic_order": "antiferromagnetic"}, "notes_on_the_results": {"notes": ["The magnetic cell is twice as large as the crystal's primitive cell. That folds the bands, so the next band can be the same one, brought from another wavevector.", "The remaining notes are on the crystal's structure and ground state.", "The crystal lies 50 meV per atom above another structure of this formula, one from the Materials Project in space group I-4.", "Without a U, the gap in r²SCAN of a compound with moments on an open d shell can be several times too narrow."]}, "run_times": {"this_property": ["r²SCAN single point with band energies, 6 runs (14 atoms, 128 k-points, spin-polarised): from 23 s (bands at 55 k-points) to 1.7 min (bands at 320 k-points) on 16 vCPUs, summing to 5.0 min.", "BoltzTraP2, band interpolation and Boltzmann transport (14 atoms, 8 bands, 814 irreducible k-points): 42 s on 4 vCPUs (AMD EPYC).", "Together these used 83 vCPU-minutes."]}}